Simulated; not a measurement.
{"formula": "BaNd2CuO5", "space_group": "P4/mbm", "property": "relaxed structure and ground state", "method": {"name": "r²SCAN+rVV10", "program": "our DFT code", "in_general": "The crystal is relaxed with density functional theory in our DFT code, a plane-wave PAW code, using r²SCAN+rVV10, with spin. That is r²SCAN, a meta-GGA functional, with the nonlocal rVV10 term for dispersion forces. DFT starts from a learned potential's guess (PET-MAD or PET-OMat) where that lies near the starting structure, and from the starting structure too where the guess goes far. A few collinear magnetic orders are tried wherever a moment survives, and the relaxation keeps the starting symmetry unless such an order lowers it. All this is at 0 K, for perfectly ordered crystals, without zero-point energy, spin–orbit coupling or a Hubbard U.", "caveats": ["Holding 4f in the core leaves false steps in formation energy. Beyond La's own error against measurement, our sesquioxides in plain r²SCAN are bound too weakly by 0.4 eV for each Pr, 0.25 for Nd and 0.1 for Sm, and too strongly by up to 0.1 for Tb to Er and 0.2 for Tm.", "The steps are smaller in alloys. The energy above competing phases mostly cancels these steps. A frozen 4f shell overstates the lanthanides' contraction. In our r²SCAN tests against measured cells, insulators' volumes were typically 2% too large with Pr or Nd and 1 to 2% too small with Dy to Tm, against 0.5% too large with Y, La or Lu.", "Our PAW files hold the 4f electrons of Nd in the core, as those of a trivalent ion, so its 4f moments and levels are left out unless a method treats that shell by name."]}, "notes": ["Nd is calculated as trivalent, with its 4f electrons held in the core, so their moment and levels are left out. Its PAW file is pslibrary's, regenerated by Quantum ESPRESSO 7.5's atomic code with an added f projector that was set by agreement with VASP.", "Holding 4f in the core leaves false steps in formation energy. Beyond La's own error against measurement, our sesquioxides in plain r²SCAN are bound too weakly by 0.4 eV for each Pr, 0.25 for Nd and 0.1 for Sm, and too strongly by up to 0.1 for Tb to Er and 0.2 for Tm. Gd's and Lu's, with 4f in the valence, are 0.15 and 0.2 too weak on that scale. The steps are smaller in alloys. The energy above competing phases mostly cancels these steps. A frozen 4f shell overstates the lanthanides' contraction. In our r²SCAN tests against measured cells, insulators' volumes were typically 2% too large with Pr or Nd and 1 to 2% too small with Dy to Tm, against 0.5% too large with Y, La or Lu."], "structure": {"cell": {"a": 6.694, "c": 5.803}, "sites": [["Ba", "2a", 0, 0, 0], ["Nd", "4h", 0.1719, 0.6719, 0.5], ["Cu", "2d", 0, 0.5, 0], ["O", "2b", 0, 0, 0.5], ["O", "8k", 0.3608, 0.8608, 0.2409]], "relaxed_in": "r²SCAN+rVV10", "starting_structure": "a measured one from the Crystallography Open Database", "before_relaxation": {"space_group": "P4/mbm", "cell": {"a": 6.703, "c": 5.819}, "sites": [["Ba", "2a", 0, 0, 0], ["Nd", "4h", 0.1739, 0.6739, 0.5], ["Cu", "2d", 0, 0.5, 0], ["O", "2b", 0, 0, 0.5], ["O", "8k", 0.362, 0.862, 0.237]]}}, "values": {"volume_Å3_per_atom": 14.45, "density_g_per_cm3": 7.27, "formation_energy_eV_per_atom": -2.932, "band_gap_eV": 1.55, "least_direct_gap_eV": 2.46, "magnetic_order_without_4f_moments": "ferromagnetic", "net_spin_moment_without_4f_moments_μB_per_formula_unit": 1.0, "largest_atomic_spin_moment_without_4f_moments_μB": 0.62}, "measured": ["Measured at an unlisted temperature: a = 6.703 Å and c = 5.819 Å (Monatshefte für Chemie 117, 465, 1986; COD 2002119). The relaxed volume is 0.5% smaller. In the measured cell, the relaxed fractional coordinates put every atom within 0.03 Å of its measured place."], "notes_on_the_results": {"notes": ["Relaxed BaNd₂CuO₅: space group P4/mbm, 18 atoms in the primitive cell, 14.45 Å³ per atom, 7.27 g/cm³", "Neighbours: Ba has 10 O (2 at 2.90 and 8 at 2.94 Å). Nd has 8 O (2 at 2.34, 2 at 2.48 and 4 at 2.58 Å). Cu has 4 O at 1.92 Å [CuO₄ square, angles 87 to 93°]. O1 has 4 Nd at 2.48 Å and 2 Ba at 2.90 Å. O2 has 1 Cu at 1.92 Å, 3 Nd (1 at 2.34 and 2 at 2.58 Å) and 2 Ba at 2.94 Å. The shortest Nd–Nd distance is 3.25 Å, Nd–Cu 3.33 Å, Ba–Cu 3.35 Å and Ba–Nd 3.82 Å.", "Formation energy: −2.932 eV per atom, from bcc Ba (space group Im-3m), double hcp Nd (space group P6_3/mmc), fcc Cu (space group Fm-3m) and O₂ molecules.", "Magnetism: undecided, since the lowest states are too close to rank with confidence. One has opposed spins and no net moment, and the results here are for another, which is ferromagnetic, with a net moment of 1.00 μB per formula unit (μ₀M = 0.090 T). The moments within atomic spheres, whose radii are about 0.4 of each atom's shortest bond and so grow with it, are Cu 0.62, O2 0.10 μB. Nd's 4f moment is left out, since its 4f electrons are held in the core.", "No state is clearly lower than this one, of those found from nine collinear starts. On the structure relaxed from parallel spins, rougher runs with fewer k-points give the states these energies in meV per Cu, by the share of Cu–Cu pairs that are opposed: all at 4.73 Å, all at 5.80 Å and none at 6.69 Å, −0.2; parallel, 0; half at 4.73 Å, all at 5.80 Å and all at 6.69 Å, +0.4; half at 4.73 Å, none at 5.80 Å and half at 6.69 Å, +0.5. With the full k-points, and relaxed only where that promised a gain, the best other state lies 0.2 meV per Cu lower. That is within these runs' error, and here parallel spins are shown. The gap depends on the order: in r²SCAN+rVV10 and on the same k-points, the other state, with opposed spins and no net moment, has a gap that is 0.13 eV wider. The list leaves out further states, from +0.6 up.", "Band gap (r²SCAN+rVV10): 1.55 eV, from the top of the valence bands at M in the majority spin to the bottom of the conduction bands at a point near k = (0.3, 0.27, 0.5) in the other. The least direct gap within one spin is 2.46 eV, at Γ. Here k is in the reciprocal axes of the conventional cell."]}, "run_times": {"this_calculation": ["The learned potential PET-OMat, first guess at the structure, which DFT may not use (18 atoms): 7 s on 4 vCPUs (AMD EPYC).", "Our DFT code, r²SCAN+rVV10 single point, 5 runs (18 atoms): from 5 s (36 k-points, light settings) to 10 s (36 k-points, spin-polarised) on 4 vCPUs (AMD EPYC), summing to 40 s.", "Our DFT code, r²SCAN+rVV10 single point, 8 runs (spin-polarised): from 10 s to 39 s (both of those: 36 atoms, 16 k-points, light settings) on 16 vCPUs, summing to 2.7 min.", "Our DFT code, r²SCAN+rVV10 relaxation (18 atoms, 36 k-points, spin-polarised, 6 steps): 10 s on 16 vCPUs (AMD EPYC).", "Our DFT code, r²SCAN+rVV10 single point with band energies, 3 runs (18 atoms, 144 k-points, spin-polarised): from 9 s (bands at 21 k-points) to 49 s (bands at 44 k-points) on 16 vCPUs, summing to 69 s.", "Together these used 67 vCPU-minutes."]}}